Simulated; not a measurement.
{"formula": "Li2BaAsP", "space_group": "I4mm", "property": "refractive index and optical absorption", "method": {"name": "r²SCAN by independent particles, moved to HSE06's gap, without excitons, local fields, phonons or spin–orbit coupling", "program": "dft", "known_error": "In our tests on 54 crystals with direct gaps over 1.2 eV, it missed the refractive index measured below the gap by 3% on average, while Abbe numbers were about a quarter too high, and absorption near the edge was often only half the measured."}, "notes": ["Local fields, which are strong in a molecule or a molecular ion, would lower the index most along its bonds, and can halve the birefringence.", "Coordinates of k are in the reciprocal axes of the conventional cell."], "structure": {"cell": {"a": 4.498, "c": 10.395}, "sites": [["Li", "4b", 0, 0.5, 0], ["Ba", "2a", 0, 0, 0.2458], ["As", "2a", 0, 0, 0.8629], ["P", "2a", 0, 0, 0.6307]], "relaxed_in": "r²SCAN", "starting_structure": "a calculated one from the Open Quantum Materials Database"}, "values": {"refractive_index_at_long_wavelengths": 2.99, "electronic_permittivity": 8.97, "refractive_index_at_589_nm": 3.56, "refractive_index_at_589_nm_by_polarisation": {"across c": 3.18, "along c": 4.31}, "birefringence_at_long_wavelengths": 0.429, "birefringence_at_589_nm": 1.125, "abbe_number": null, "onset_of_direct_absorption_at_1_per_μm_eV": 1.43, "onset_above_band_gap_eV": 0.61, "onset_of_direct_absorption_at_10_per_μm_eV": 2.01, "direct_absorption_at_589_nm_per_μm": 21, "efficiency_of_an_ideal_solar_cell_0.5_μm_thick_by_direct_absorption_percent": 16.9}, "ground_state": {"method": "r²SCAN", "program": "dft", "energy_above_hull_meV_per_atom": 8, "magnetic_order": "none"}, "notes_on_the_results": {"notes": ["Every transition is moved up by 0.27 eV, which makes the least direct gap 1.01 eV, as in HSE06. The band gap in HSE06 is 0.82 eV, and without phonons nothing is absorbed between the two.", "The transition across r²SCAN's least direct gap, at the zone-boundary point k = (0, 0, 1), is forbidden or nearly so: its Kane energy 2|p|²/m is under 0.01 eV. The first transition at that point whose mean Kane energy is 1 eV or more lies 2.34 eV higher.", "Direct absorption that is under 1 per μm, but can still matter in a thick piece, begins at the least direct gap of 1.01 eV.", "Some polarisation reaches 1 per μm at 1.41 eV, and at 1.49 eV all of them do, a spread of 0.09 eV. By axis, it is first reached at 1.41 eV across c and 1.49 eV along c.", "Up to 8 eV, the mean ε₂, smoothed by 0.1 eV, has peaks of 6.6 at 2.2 eV and 14 at 4.3 eV.", "Light of 589 nm lies above the direct gap, so the index there is the real part of a complex one, which we haven't tested and which can change fast with the wavelength. The mean index doesn't rise from 656 nm to 486, where it is 3.38 and 2.99, so it has no Abbe number.", "The mean indices, the absorption, its onsets and the efficiency are from n and k averaged over the three principal polarisations, whose permittivities are the eigenvalues of the complex tensor. The electronic permittivity is the mean of those eigenvalues in the static limit, and so needn't be the mean index squared. At 589 nm the three polarisations have indices of 3.18, 3.18 and 4.31, and coefficients 4πk/λ of 8.0, 8.0 and 46 per μm. Where the polarisations differ much, a real film or powder can be far from their mean, depending on its grains' size and orientation.", "Sunlight (AM1.5G) offers 53.2 mA/cm² above the band gap of 0.82 eV, of which a film 500 nm thick on a mirror, with no reflection at its front, absorbs 35.0 by direct transitions. With only the radiative loss of a perfect absorber with that gap, a film's efficiency would be 16.9%.", "The onsets share the error of HSE06's gap. In our tests on 27 semiconductors to which it gave under 1 eV, HSE06 missed the measured gap by 0.2 eV on average.", "The remaining notes are on the crystal's structure and ground state.", "At its size, the gap in r²SCAN is typically 20 to 40% too narrow, by our tests, and can be under half the real one."]}, "run_times": {"this_property": ["HSE06 single point with band energies (5 atoms, 147 k-points, bands at 4 k-points): 16 s on 16 vCPUs (Intel Xeon).", "r²SCAN single point with independent-particle optics (5 atoms, 288 k-points, 144-point k-mesh for the optics, 44 bands, k·p interpolation between the k-points): 11 s on 4 vCPUs (AMD EPYC).", "r²SCAN single point with independent-particle optics (5 atoms, 288 k-points, 1 k-point for the optics, 13 empty bands): 5 s on 4 vCPUs (AMD EPYC).", "Together these used 5.3 vCPU-minutes."]}}